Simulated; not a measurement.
{"material": "amorphous Zn₅₅Sn₃₀Ga₁₅ oxide", "nominal_atomic_percent": {"Ga": 6.32, "O": 57.89, "Sn": 12.63, "Zn": 23.16}, "how_its_cells_were_made": "The learned potential PET-MAD-S 1.6 cooled 6 melts of about 97 atoms (starting temperature 3200 to 3800 K) at 71 to 83 K/ps, with its pressure corrected to DFT's, to 45% of their starting temperature, and then to 300 K in a few ps. VASP, in r²SCAN+rVV10 without spin, then relaxed each glass's atoms and volume at 0 K. Springs kept the hot anions from pairing. So fast a quench leaves more disorder than a real glass has, and the composition may really crystallise or unmix.", "cell": "Number 1 of 6. One cell's values scatter about the glass's.", "atoms_in_the_cell": {"Ga": 6, "O": 58, "Sn": 13, "Zn": 23}, "structure": {"method": "A learned potential's quench, last relaxed in r²SCAN+rVV10 by our DFT code.", "cubic_cell_side_angstrom": 10.697, "positions_angstrom": {"Ga": [[8.13, 7.93, 9.02], [1.08, 3.3, 0.07], [5.0, 1.81, 4.78], [3.71, 7.68, 8.74], [1.19, 10.35, 6.6], [4.78, 2.83, 9.17]], "O": [[0.14, 9.83, 8.0], [3.41, 0.74, 4.38], [8.58, 4.11, 9.65], [4.29, 0.69, 1.67], [4.7, 8.76, 1.73], [0.81, 4.68, 9.39], [3.93, 5.87, 9.16], [8.87, 1.86, 7.58], [4.16, 8.18, 4.34], [5.19, 6.0, 1.38], [10.39, 3.44, 1.31], [6.72, 8.39, 5.56], [4.92, 8.49, 9.86], [8.37, 0.42, 2.56], [10.12, 5.98, 1.23], [0.6, 3.26, 6.74], [4.48, 0.92, 9.28], [9.32, 2.97, 4.33], [3.11, 3.32, 8.42], [6.49, 2.97, 5.19], [3.73, 3.14, 5.41], [1.46, 8.67, 5.96], [6.22, 5.72, 5.42], [1.85, 7.25, 8.61], [4.92, 3.46, 0.17], [2.39, 9.8, 10.63], [0.69, 0.9, 5.32], [10.57, 9.12, 0.97], [3.62, 5.65, 6.45], [7.74, 5.27, 2.36], [5.59, 0.79, 6.43], [0.35, 2.07, 9.39], [9.34, 7.92, 6.28], [7.8, 7.95, 0.16], [8.17, 8.49, 2.75], [7.12, 6.68, 8.08], [2.54, 0.68, 7.29], [1.99, 6.7, 0.8], [5.21, 2.79, 2.82], [6.6, 10.55, 0.61], [9.4, 0.4, 10.53], [8.26, 0.14, 5.6], [2.19, 9.41, 3.0], [0.83, 5.88, 6.61], [1.06, 4.3, 4.02], [0.41, 0.98, 2.23], [2.36, 4.15, 1.26], [5.96, 0.17, 3.73], [0.34, 7.04, 3.41], [6.02, 3.45, 7.96], [4.19, 8.64, 7.28], [2.86, 6.12, 3.44], [2.16, 1.75, 0.26], [7.74, 9.61, 8.47], [9.85, 7.27, 8.99], [7.69, 2.76, 1.64], [8.89, 5.77, 4.59], [8.93, 4.64, 6.95]], "Sn": [[1.25, 5.52, 2.35], [9.12, 6.77, 2.8], [10.38, 4.59, 5.46], [9.48, 2.12, 2.5], [0.27, 7.77, 7.37], [8.53, 9.67, 1.02], [2.34, 5.2, 7.99], [0.69, 0.23, 0.32], [4.18, 9.91, 3.32], [9.95, 3.43, 8.34], [4.47, 10.19, 0.07], [6.4, 1.25, 2.05], [7.79, 6.77, 6.13]], "Zn": [[0.43, 6.64, 10.25], [4.31, 10.54, 7.47], [9.55, 1.45, 5.66], [4.91, 7.43, 5.94], [2.0, 7.85, 4.33], [6.97, 9.93, 6.75], [5.17, 4.3, 6.33], [1.52, 0.41, 3.66], [7.09, 2.03, 6.8], [5.96, 7.6, 0.6], [9.22, 0.16, 8.54], [3.66, 5.4, 0.3], [2.18, 2.21, 6.04], [2.9, 4.79, 4.81], [7.39, 4.32, 4.18], [4.48, 6.98, 2.85], [3.63, 2.57, 1.49], [7.68, 9.73, 4.19], [7.29, 4.82, 8.47], [1.76, 8.5, 1.36], [6.08, 4.26, 1.66], [2.29, 1.6, 8.93], [8.79, 4.51, 0.77]]}}, "density": {"method": "The volume that VASP's r²SCAN+rVV10 gave after the learned potential's quench.", "known_error": "It was 4% from the measured density (root mean square) in 45 oxide glasses and dense films.", "g_per_cm3": 5.96}, "thermal_conductivity": {"method": "Calculated by the harmonic theory of Allen and Feldman, in r²SCAN+rVV10 without spin, by our plane-wave PAW DFT code. That relaxed the cell's atoms again at its volume, to 0.003 eV/Å, and found its force constants by perturbation theory, at 500 eV and Γ. They were interpolated to 4×4×4 wavevectors, with the long-ranged forces of the Born charges. A mode's diffusivity sums its couplings to the others by the heat flux, and we gave that sum's delta function a Gaussian's standard deviation of 1 meV, which is four spacings of the lower half of the modes. The modes have Bose–Einstein statistics, and the structure is frozen at every temperature. Anharmonicity, the long free paths of sound waves, any electrons' heat and a film's interfaces are left out.", "known_error": "It usually reads low, and it failed its check on films. For about 55 bulk oxide glasses at room temperature, it gave a median 0.8 of the measured value, and 0.65 to 1.1 for eight in ten. About a quarter of those were measured as diffusivities, which we multiplied by our own heat capacities. For 19 oxide and nitride films the median was 0.8 too, but that range was 0.5 to 1.6, and it predicted the changes between one laboratory's films no better than assuming none. In–Zn and In–Ga–Zn oxides read 0.45 to 0.75, and no oxide of Hf or Zr could be checked. Other temperatures are nearly unchecked, and the cold values can be much lower still, as Si₃N₄'s was at 100 K.", "at_300_k_w_per_m_k": 0.803, "along_x_y_and_z_at_300_k_w_per_m_k": [0.822, 0.835, 0.751], "by_temperature_w_per_m_k": {"100 K": 0.459, "150 K": 0.599, "200 K": 0.694, "250 K": 0.758, "300 K": 0.803, "400 K": 0.856, "500 K": 0.885, "600 K": 0.902}}, "dielectric_response": {"method": "Perturbation theory in r²SCAN+rVV10 by our DFT code, on a shifted 2×2×2 mesh, with the ions' part from the harmonic modes at Γ. One soft mode can dominate that part in a cell.", "known_error": "These weren't themselves checked against measurements. In 356 oxide cells both constants were a median 2% above those of a method in VASP, whose static constant erred by about 25% against measured oxides. That one was 1.6 to 1.8 times too high for five of nine films with much La or Zr, and only 0.4 to 0.6 of the four highest measured constants, those of Nb₂O₅, SrTa₂O₆, LaLuO₃ and a bismuth borate.", "electronic_dielectric_constant": 4.15, "static_dielectric_constant": 14.6, "mean_born_charges_e": {"Ga": 2.93, "O": -2.04, "Sn": 3.93, "Zn": 2.17}}, "run_times": ["r²SCAN+rVV10 relaxation, perturbation theory with a field and Allen–Feldman sums in our DFT code (100 atoms): 628 s on 16 vCPUs (AMD EPYC)."]}